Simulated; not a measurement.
{"formula": "CrPdAu6", "space_group": "P4/mmm", "property": "magnetic ground state among collinear orders", "method": {"name": "r²SCAN", "program": "dft", "known_error": "On metals of V to Ni other than oxides and halides in our tests, it told rightly whether a magnet has a net moment or is an antiferromagnet in 82 of 96, made strong magnets' net moments 14% too large on average, and gave moments to 13 of 22 that have no magnetic order. Its competing phases and elements may have used any of our builds. Put on one zero, their energies agreed within 0.13 meV per atom in nine of ten, but about one magnetic run in fifty ended in another state."}, "notes": ["The moments are spins alone, and a site's is that within a sphere whose radius is about 0.4 of its atom's shortest bond.", "The values with spin–orbit coupling rest on a further run, with no atom moved and the spins started along c. All the others leave it out.", "r²SCAN puts the magnetic metals Cr, Fe and Co too low in energy beside many of their compounds, so one that has been made can seem unstable, most of all where that element is among its competing phases.", "Plain r²SCAN's moments in the antiferromagnetic metals that we tested were about right where the measured ones are large, but 1 to 2 μB too high where those are about 2 μB or less. Plain r²SCAN also gives moments, small or large, to many metals that have no magnetic order."], "caution": "Some of these results are doubtful; see the notes after them.", "structure": {"cell": {"a": 4.082, "c": 8.143}, "sites": [["Cr", "1a", 0, 0, 0], ["Pd", "1b", 0, 0, 0.5], ["Au", "1c", 0.5, 0.5, 0], ["Au", "1d", 0.5, 0.5, 0.5], ["Au", "4i", 0, 0.5, 0.2496]], "relaxed_in": "r²SCAN", "starting_structure": "a calculated one from the Alexandria database"}, "values": {"magnetic_order": "antiferromagnetic", "kind_of_order_is_decided_in_this_method": true, "net_moment_μB_per_formula_unit": 0.0, "site_moments_μB": {"Cr": [3.87, -3.87]}, "with_spin_orbit": {"sizes_of_spin_moments_μB": {"Cr": 3.86}}, "without_it_on_the_same_k_points": {"sizes_of_spin_moments_μB": {"Cr": 3.87}}, "list_of_orders": [{"order": "the ground state's order (spins opposed in all of the Cr–Cr pairs at 4.07 Å and all at 8.19 Å)", "energy_meV_per_magnetic_atom": -7.2}, {"order": "spins opposed in all of the Cr–Cr pairs at 4.07 Å and none at 8.19 Å", "energy_meV_per_magnetic_atom": -0.2}, {"order": "parallel spins", "energy_meV_per_magnetic_atom": 0}, {"order": "spins opposed in none of the Cr–Cr pairs at 4.07 Å and half at 8.19 Å", "energy_meV_per_magnetic_atom": 19.8}]}, "ground_state": {"method": "r²SCAN", "program": "dft", "energy_above_hull_meV_per_atom": 14}, "notes_on_the_results": {"notes": ["By their coarse meshes of k-points, the list's energies can be several meV off.", "Spins are opposed in all of the Cr–Cr pairs at 4.08 Å and in none at 5.77 Å. The spins form alternating (111) layers, 2.7 Å apart.", "This is the lowest state found from seven collinear starts. The list's distances and energies, per Cr, are from rougher runs with fewer k-points, on the structure relaxed from parallel spins. With the two compared states relaxed and with the full k-points, this state lies 11.9 meV per Cr below parallel spins. The list leaves out further states, from +31 up."]}}